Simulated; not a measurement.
{"formula": "Mg5Si2O8F2", "space_group": "P2_1/c", "property": "surface energy and band edges", "of": {"face": "(1 0 -2)", "termination": "Mg, with F at 0.13 Å and O at 1.12 Å beneath it as cut"}, "method": {"name": "r²SCAN on a slab, with HSE06 for the band edges that are marked so", "program": "dft", "known_error": "In our tests on ten faces, ionisation energies were on average 0.4 eV off in HSE06 and 0.8 in r²SCAN, and up to 1.1 and 1.7 too low (MgO), and seven faces' affinities 0.3 and 0.4 eV off on average, and up to 0.9 and 1.2; the surface energy is untested."}, "notes": ["The band edges are the crystal's own, and leave out the face's states in the gap.", "The cut isn't flat, but goes round some atoms.", "The cut breaks 16.3 Mg–O (2.18 to 2.20 Å) and 5.4 Mg–F (2.02 Å) bonds per nm², for the two new faces together.", "The slab is bare and stoichiometric. A learned potential (PET-OMat) chose its cut and starting positions, from which r²SCAN relaxed it, with its middle held. A reconstruction may have been missed.", "The remaining notes are on the crystal's structure and ground state.", "The gap in r²SCAN is typically 20 to 30% too narrow, by our tests."], "caution": "Some of these results are doubtful; see the notes after them.", "structure": {"cell": {"a": 7.784, "b": 4.726, "c": 10.232, "beta": 109.22}, "sites": [["Mg", "2a", 0, 0, 0], ["Mg", "4e", 0.1983, 0.0077, 0.3282], ["Mg", "4e", 0.4202, 0.0077, 0.1128], ["Si", "4e", 0.2041, 0.5768, 0.1443], ["O", "4e", 0.026, 0.725, 0.1678], ["O", "4e", 0.2066, 0.2353, 0.1453], ["O", "4e", 0.2079, 0.7218, 0.9991], ["O", "4e", 0.3762, 0.731, 0.2604], ["F", "4e", 0.3944, 0.2235, 0.9399]], "relaxed_in": "r²SCAN", "starting_structure": "a measured one from the Crystallography Open Database", "slab": {"atoms": 170, "thickness_A": 24.2, "surface_cell": {"a": 4.73, "b": 15.56, "gamma": 90.0}}}, "values": {"surface_energy_J_per_m2": 1.29, "ionisation_energy_eV": 5.89, "electron_affinity_eV": -0.08, "ionisation_energy_hse06_eV": 6.7, "electron_affinity_hse06_eV": -0.32, "gap_at_face_eV": 4.43, "filled_surface_states_above_valence_top_eV": 0.26, "empty_surface_states_below_conduction_bottom_eV": 1.28, "tensile_surface_stress_averaged_over_directions_N_per_m": -1.8, "outer_atoms_move_out_from_slab_middle_A": {"Mg": -0.47}}, "ground_state": {"method": "r²SCAN", "program": "dft", "energy_above_hull_meV_per_atom": 0, "magnetic_order": "none"}, "notes_on_the_results": {"notes": ["The lowest of the face's empty states lies only 1.20 eV under the vacuum level, and so may reach well outside the face.", "Another cut of this face gives 1.3 J/m²."]}, "run_times": {"this_property": ["The learned potential PET-OMat, first guess at the structure, which DFT may not use (34 atoms): 10 s on 4 vCPUs (AMD EPYC).", "The learned potential PET-OMat, screening and relaxations of candidate slabs, 4 runs: from 2.2 min (at most 128 atoms, 1 face) to 11 min (at most 128 atoms, 12 faces) on 16 vCPUs (AMD EPYC), summing to 21 min.", "r²SCAN relaxation in a fixed cell, 2 runs (102 atoms, 8 k-points, cell with vacuum): 83 s (5 steps) and 2.0 min (6 steps) on 16 vCPUs.", "r²SCAN relaxation in a fixed cell (68 atoms, 8 k-points, cell with vacuum, 5 steps): 4 s on one H100 GPU.", "r²SCAN single point, 3 runs: from 15 s (34 atoms, 40 k-points) to 3.0 min (68 atoms, 10 k-points, cell with vacuum) on 4 vCPUs, summing to 5.8 min.", "r²SCAN single point (34 atoms, 50 k-points): 5 s on 16 vCPUs (AMD EPYC).", "r²SCAN single point (102 atoms, 10 k-points, cell with vacuum): 4 s on one H100 GPU.", "r²SCAN relaxation in a fixed cell, 5 runs (cell with vacuum): from 38 s (68 atoms, 12 k-points, 6 steps) to 1.8 min (170 atoms, 8 k-points, 5 steps) on 16 vCPUs, summing to 5.8 min.", "r²SCAN single point, 10 runs: from 7 s (34 atoms, 45 k-points) to 98 s (170 atoms, 10 k-points, cell with vacuum) on 16 vCPUs (AMD EPYC), summing to 5.5 min.", "r²SCAN single point with band energies, 4 runs (cell with vacuum): from 55 s (102 atoms, 10 k-points, bands at 18 k-points) to 2.6 min (170 atoms, 10 k-points, bands at 18 k-points) on 16 vCPUs (AMD EPYC), summing to 7.7 min.", "r²SCAN single point with band energies, 2 runs (34 atoms, bands at 1 k-point): 11 s (18 k-points) and 15 s (30 k-points) on 4 vCPUs (AMD EPYC).", "HSE06 single point (34 atoms, 18 k-points): 20 s on 16 vCPUs (Intel Xeon).", "HSE06 single point, 4 runs (cell with vacuum): from 78 s (68 atoms, 6 k-points) to 2.0 min (102 atoms, 3 k-points) on 16 vCPUs (AMD EPYC), summing to 6.8 min.", "Together these used 14 vCPU-hours and 8 s of an H100.", "These runs were for 4 cuts of its faces together."]}}